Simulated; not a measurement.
{"formula": "CuGaS2", "space_group": "I-42d", "property": "a calculation that gave no result", "of": "the paramagnet's gap, local moments and mass enhancement, from its d electrons' repulsion", "method": {"name": "DFT+DMFT, starting from the crystal as relaxed in r²SCAN", "program": "Quantum ESPRESSO 7.5", "settings": {"double_counting": "fixed", "bands": "pbesol", "kelvin": 600, "anion_u": true}, "in_general": "Dynamical mean-field theory solves open d shells' density–density repulsion by quantum Monte Carlo, without magnetic order, spin–orbit coupling or correlations between atoms. It starts from DFT, with a fixed U lowering anions' p levels. U is from linear response (±0.5 eV), and J 70% of the atom's. Gaps are mostly within 1 eV of measurement (Fe₂O₃'s is nearly doubled), γ within about threefold. Some Mott insulators stay metallic. This calculation starts from PBEsol's bands. In our tests its gaps on r²SCAN's and PBEsol's bands differed by up to about 0.8 eV, either way. On r²SCAN's its γ was lower in 9 of 10 metals, typically by 15%, and so further below measurement in 8. On r²SCAN's bands over a third of the high-spin oxides of Mn, Fe and Co didn't settle, and so got no values. On PBEsol's, the fluoride MnF₂'s gap is 2 to 4 eV too narrow. Quantum ESPRESSO gives the bands and U. TRIQS gives the orbitals and lattice sums, and w2dynamics the Monte Carlo, which TRIQS repeats. Our own scripts run the loop, fit the self-energy, and derive gaps, masses and γ."}, "notes": ["Its times may leave out other runs that it had begun."], "structure": {"cell": {"a": 5.319, "c": 10.513}, "sites": [["Cu", "4a", 0, 0, 0], ["Ga", "4b", 0, 0, 0.5], ["S", "8d", 0.2501, 0.25, 0.125]], "relaxed_in": "r²SCAN", "starting_structure": "a measured one from the Crystallography Open Database"}, "notes_on_the_results": {"notes": ["In PBEsol without spin, the d shell of Cu has under 0.25 states in the nearest 1.5 eV of the filled bands or of the empty ones. That is this method's cut-off, so it finds no open shell to correlate."]}, "run_times": {"this_calculation": ["Quantum ESPRESSO, PBEsol ground state with its orbital projections (8 atoms): 23 s on 16 vCPUs (AMD EPYC)."]}}